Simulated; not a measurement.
{"formula": "Ba2GaGe", "space_group": "Amm2", "property": "Bader charges", "method": {"name": "r²SCAN, with Bader's analysis of the density", "program": "our DFT code", "known_error": "In our tests on over 100 crystals, our DFT code's and VASP's mean charges of an element differed by 0.01 e in the median, and by about 0.3 e at most, in perchlorates, where our DFT code's match a calculation with all the electrons."}, "notes": ["A Bader charge is not an oxidation state: in a salt it's usually smaller, and in an alloy it also counts how the atoms share the space.", "Our own script averages the atoms' charges, and gives any maximum of the density on a bond between two like atoms of a non-metal or metalloid to those atoms.", "Electrons between the atoms, as in an electride, count as an atom's unless the density has a maximum there."], "caution": "The crystal's structure or ground state is in some doubt; see the notes after the results.", "structure": {"cell": {"a": 4.371, "b": 5.004, "c": 12.547}, "sites": [["Ba", "2a", 0, 0, 0], ["Ba", "2b", 0.5, 0, 0.277], ["Ga", "2a", 0, 0, 0.6984], ["Ge", "2b", 0.5, 0, 0.5768]], "relaxed_in": "r²SCAN", "starting_structure": "a calculated one from the Open Quantum Materials Database"}, "values": {"mean_charges_e": {"Ba": 1.13, "Ga": -0.86, "Ge": -1.41}, "mean_basin_volumes_Å3": {"Ba": 32.5, "Ga": 34.1, "Ge": 38.0}}, "ground_state": {"method": "r²SCAN", "program": "our DFT code", "energy_above_hull_meV_per_atom": 33, "magnetic_order": "ferromagnetic", "kind_of_order_is_decided_in_this_method": false}, "notes_on_the_results": {"notes": ["The remaining notes are on the crystal's structure and ground state.", "The magnetic order is undecided, since no order with opposed spins was tried. DFT often gives a metal weak moments that the real one lacks, so this one's may not be real."]}, "run_times": {"this_property": ["Our DFT code, r²SCAN single point with Bader charges (4 atoms, 1,600 k-points, spin-polarised): 52 s on 16 vCPUs (AMD EPYC)."]}}